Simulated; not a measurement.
{"material": "Y₂C on c-BN(110)", "family": "contacts to nitride semiconductors", "design": {"semiconductor": "c-BN", "face": "(110)", "contact": "Y2C"}, "name": "Y₂C on c-BN(110)", "semiconductor": "c-BN", "semiconductor_face": "(110)", "contact": "Y2C", "contact_structure": "relaxed from COD 1531888", "contact_space_group": "R-3m", "spin": "none, so any magnetic order is left out", "terminating_element": null, "segregated_element": null, "method": "Periodic cells of alternating semiconductor and contact, each with two interfaces and its own orientation of the contact, which takes the strain. The learned potential PET-MAD chose each cell's endings and arrangement. Our DFT code then relaxed all but the semiconductor's middle in r²SCAN (PAW, 480 eV). A barrier joins r²SCAN's Fermi level to the bulk's HSE06 band edges through the electrostatic potential in that middle, with spin–orbit coupling in the valence edge. It and the interface energy are means of the cell's two interfaces. The interface energy is against the bulk semiconductor and the strained contact, whose strain energy is the learned potential's, at the chemical potentials given, which are in the middle of any range that is left free, and against the pure element for any added atoms. That with no reservoir has each cell at the potentials that favour it least, of those that the two crystals allow. A relaxation has settled once its forces are under 0.12 eV/Å and the next step promises under 0.03 eV, or once they are under 0.35 eV/Å and two steps have gained under 0.03 eV.", "check_against_measurements": {"summary": "This method failed its comparison with measurements on such contacts. Against published electron barriers of 13 contacts on GaN and AlN, it was 1.16 eV off (root mean square), though studies of n-type and p-type layers differ by more than that among themselves. Within one study, the difference between two contacts was 1.00 eV off, which is worse than the 0.42 eV of predicting none. AlGaN₂, BN, most compounds and interface energies are unchecked. That comparison came before the search was made to favour stoichiometric faces, and a rerun of most of its cases was still worse than predicting none. The calculated gaps of GaN and AlN are 3.15 and 5.61 eV, against a measured 3.43 (Liu et al., MRS Proceedings) and 6.02 (Physical Review B 82, 075208, 2010). So these values are this method's, and aren't known to be a real contact's.", "properties": {}}, "notes": ["every interface is clean and at 0 K; the search lets the outer 3 to 4 Å of each crystal mix, which for a reactive metal can take up most or all of the contact, as that may be only 11 Å thick", "the search is short and can miss the lowest arrangement, and the barriers have no image lowering or band bending", "the k-mesh is shifted to leave out the zone's centre, so states at a band's very edge aren't sampled; a negative barrier means that the Fermi level lies in the band, and its size is rough", "VASP supplied the band edges' small steps from the k-mesh to the true extrema, and the spin–orbit shift", "in choosing the cells, any more or less N than a stoichiometric face has was priced at whichever end of the semiconductor's range of chemical potentials favours it least"], "caution": "Some of these results are doubtful; see the notes after them.", "electron_barrier_eV": 2.5, "hole_barrier_eV": 3.28, "hse06_band_gap_eV": 5.78, "interface_energy_J_per_m2": 2.16, "interface_energy_with_no_reservoir_J_per_m2": 3.1, "values_are": "means over the cells", "cells_without_a_result": 0, "barrier_standard_error_eV": 0.5, "barrier_standard_error_is": "from the difference between a cell's two interfaces", "chemical_potentials_against_the_elements_eV": {"B": -1.32, "N": -1.32, "Y": -0.35, "C": -0.71}, "cells": [{"contact_face": "(10-11)", "contact_strains_percent": [6.3, -3.5], "area_angstrom2": 46.2, "formula": "C8B73N76Y20", "electron_barrier_eV": 2.5, "hole_barrier_eV": 3.28, "interface_energy_J_per_m2": 2.16, "rough_electron_barriers_at_the_semiconductors_upper_and_lower_faces_from_the_field_in_its_middle_eV": [3.0, 2.0], "k_mesh": [4, 4, 1], "largest_force_eV_per_angstrom": 0.269, "relaxation_settled": true, "thickest_mixed_layer_angstrom": 2.4, "contact_atoms": 28, "contact_atoms_over_3.6_angstrom_from_the_semiconductors": 15, "structure_from_the_learned_potential": {"lattice_angstrom": [[-5.11, 3.613, 0.0], [-2.555, -7.227, 0.0], [0.43, -2.719, 34.026]], "species": ["Y", "C", "Y", "Y", "C", "N", "Y", "Y", "Y", "N", "N", "N", "N", "N", "B", "B", "B", "B", "B", "N", "B", "N", "N", "N", "B", "B", "N", "B", "N", "N", "B", "N", "N", "N", "B", "B", "B", "B", "B", "N", "B", "N", "N", "N", "B", "N", "B", "B", "N", "N", "N", "N", "N", "B", "B", "B", "B", "B", "N", "N", "N", "N", "N", "B", "B", "B", "B", "B", "N", "N", "N", "N", "N", "B", "B", "B", "B", "B", "N", "N", "N", "N", "N", "B", "B", "B", "B", "B", "N", "N", "N", "N", "N", "B", "B", "B", "B", "B", "N", "N", "N", "N", "N", "B", "B", "B", "B", "B", "B", "B", "N", "B", "B", "N", "N", "N", "B", "N", "B", "N", "B", "N", "N", "N", "B", "B", "N", "B", "B", "B", "B", "N", "B", "N", "N", "N", "B", "N", "B", "N", "B", "N", "B", "N", "B", "N", "N", "B", "B", "B", "B", "B", "N", "N", "N", "N", "Y", "Y", "N", "Y", "Y", "C", "C", "Y", "Y", "Y", "Y", "C", "C", "Y", "Y", "Y", "Y", "C", "C", "Y", "Y"], "cartesian_positions_angstrom": [[-7.041, -0.447, -15.82], [-2.593, 1.312, -14.095], [-4.906, -2.153, -12.723], [-3.705, 1.535, -12.107], [-4.153, -4.224, -11.409], [-0.677, -1.106, -11.646], [-2.919, -6.321, -10.614], [-2.199, -2.483, -10.619], [-5.11, -4.127, -9.182], [-6.611, -2.664, -8.461], [-3.63, -2.656, -8.441], [-3.824, 0.857, -8.343], [-1.362, 0.83, -8.369], [-1.213, -2.774, -8.362], [-5.071, 0.173, -8.075], [-2.595, 0.16, -8.042], [-2.627, -7.014, -8.039], [-2.498, -3.416, -8.05], [-6.405, -1.841, -7.117], [-5.102, -0.962, -7.125], [-3.818, -1.841, -7.103], [-5.118, 2.708, -7.031], [-2.562, -4.523, -7.038], [-2.55, -0.922, -7.039], [-1.264, -1.788, -7.014], [-3.815, 1.825, -6.968], [-5.11, -4.589, -6.943], [-3.862, -5.381, -6.937], [-6.396, -2.713, -5.778], [-3.837, -2.717, -5.783], [-5.119, -3.626, -5.75], [-1.274, -2.722, -5.76], [-3.852, 0.876, -5.738], [-3.822, -6.335, -5.725], [-5.113, -0.019, -5.727], [-2.557, -0.002, -5.701], [-2.546, -7.218, -5.694], [-2.565, -3.61, -5.712], [-6.388, -1.81, -4.467], [-5.113, -0.912, -4.489], [-3.834, -1.817, -4.471], [-2.551, -0.914, -4.474], [-2.554, -4.515, -4.474], [-5.104, 2.706, -4.468], [-1.269, -1.811, -4.453], [-5.118, -4.512, -4.458], [-3.83, 1.803, -4.444], [-3.838, -5.408, -4.434], [-3.832, -2.71, -3.194], [-3.832, 0.903, -3.194], [-1.278, -2.71, -3.194], [-3.832, -6.323, -3.194], [-6.387, -2.71, -3.194], [-2.555, 0.0, -3.194], [-5.11, -3.613, -3.194], [0.0, 0.0, -3.194], [-2.555, -3.613, -3.194], [-5.11, 0.0, -3.194], [-2.555, -0.903, -1.916], [-5.11, -4.517, -1.916], [-5.11, 2.71, -1.916], [-2.555, -4.517, -1.916], [-5.11, -0.903, -1.916], [-3.832, -5.42, -1.916], [-3.832, -1.807, -1.916], [-6.387, -1.807, -1.916], [-1.278, -1.807, -1.916], [-3.832, 1.807, -1.916], [-3.832, -6.323, -0.639], [-3.832, -2.71, -0.639], [-6.387, -2.71, -0.639], [-1.278, -2.71, -0.639], [-3.832, 0.903, -0.639], [-2.555, -3.613, -0.639], [-2.555, 0.0, -0.639], [-5.11, 0.0, -0.639], [-2.555, -7.227, -0.639], [-5.11, -3.613, -0.639], [-2.555, -4.517, 0.639], [-2.555, -0.903, 0.639], [-5.11, -0.903, 0.639], [-5.11, 2.71, 0.639], [-5.11, -4.517, 0.639], [-1.278, -1.807, 0.639], [-3.832, -5.42, 0.639], [-3.832, 1.807, 0.639], [-6.387, -1.807, 0.639], [-3.832, -1.807, 0.639], [-1.278, -2.71, 1.916], [-3.832, -6.323, 1.916], [-3.832, 0.903, 1.916], [-6.387, -2.71, 1.916], [-3.832, -2.71, 1.916], [-2.555, -7.227, 1.916], [-2.555, -3.613, 1.916], [-5.11, -3.613, 1.916], [-5.11, 0.0, 1.916], [-2.555, 0.0, 1.916], [-5.11, 2.71, 3.194], [-2.555, -4.517, 3.194], [-5.11, -4.517, 3.194], [-5.11, -0.903, 3.194], [-2.555, -0.903, 3.194], [-6.387, -1.807, 3.194], [-1.278, -1.807, 3.194], [-3.832, -1.807, 3.194], [-3.832, 1.807, 3.194], [-3.832, -5.42, 3.194], [-5.114, -3.612, 4.452], [-2.564, -0.012, 4.458], [-1.278, -2.716, 4.468], [-5.107, -0.003, 4.457], [-2.556, -7.232, 4.454], [-3.842, -6.336, 4.462], [-6.392, -2.709, 4.469], [-3.838, -2.714, 4.477], [-2.556, -3.612, 4.458], [-3.83, 0.901, 4.47], [-3.834, -5.421, 5.693], [-5.106, -4.529, 5.74], [-3.831, 1.792, 5.732], [-5.104, -0.916, 5.747], [-2.568, -4.523, 5.737], [-5.11, 2.694, 5.742], [-6.389, -1.798, 5.723], [-1.276, -1.828, 5.737], [-2.555, -0.927, 5.755], [-3.833, -1.816, 5.75], [-5.102, -3.592, 6.965], [-2.539, -7.24, 6.98], [-2.556, -0.031, 6.992], [-1.288, 0.869, 7.015], [-5.118, -0.036, 7.019], [-3.824, 0.871, 7.022], [-1.276, -2.75, 7.013], [-6.376, -2.729, 7.011], [-2.562, -3.623, 7.032], [-3.84, -2.713, 7.062], [-3.818, -5.299, 8.061], [-5.088, 2.677, 8.259], [-6.42, -1.783, 8.242], [-2.572, -4.607, 8.268], [-3.817, 1.794, 8.284], [-5.092, -4.532, 8.318], [-1.15, -1.962, 8.318], [-5.175, -0.904, 8.352], [-2.56, -0.983, 8.4], [-3.877, -1.827, 8.409], [-2.608, 0.185, 9.34], [-2.582, -7.2, 9.394], [-5.139, -3.429, 9.396], [-5.332, 0.276, 9.523], [-3.85, 0.926, 9.564], [-6.458, -2.855, 9.691], [-3.956, -2.692, 9.772], [-1.309, 0.559, 9.848], [-2.907, -4.745, 10.655], [-1.928, -1.742, 10.735], [-5.851, -0.048, 10.973], [-5.045, -2.18, 11.887], [-3.818, 1.144, 11.946], [-4.209, -4.582, 12.782], [-3.017, -1.0, 12.797], [-1.016, 0.348, 13.546], [-2.254, -3.236, 13.593], [-3.9, -0.719, 15.158], [-5.246, -4.242, 14.993], [-1.835, 0.611, 15.858], [-3.076, -2.908, 15.84], [-0.964, -1.707, 16.482], [-2.469, -5.094, 16.261], [-3.571, -2.846, 18.374], [-2.54, 0.762, 18.231], [-1.524, -1.498, 18.721], [-3.093, -5.207, 19.181], [-1.052, -3.733, 20.212], [-2.721, -7.444, 20.605]]}, "structure_relaxed_in_r2scan": {"lattice_angstrom": [[-5.11, 3.613, 0.0], [-2.555, -7.227, 0.0], [0.071, -2.657, 34.001]], "species": ["Y", "C", "Y", "Y", "C", "N", "Y", "Y", "Y", "N", "N", "N", "N", "N", "B", "B", "B", "B", "B", "N", "B", "N", "N", "N", "B", "B", "N", "B", "N", "N", "B", "N", "N", "N", "B", "B", "B", "B", "B", "N", "B", "N", "N", "N", "B", "N", "B", "B", "N", "N", "N", "N", "N", "B", "B", "B", "B", "B", "N", "N", "N", "N", "N", "B", "B", "B", "B", "B", "N", "N", "N", "N", "N", "B", "B", "B", "B", "B", "N", "N", "N", "N", "N", "B", "B", "B", "B", "B", "N", "N", "N", "N", "N", "B", "B", "B", "B", "B", "N", "N", "N", "N", "N", "B", "B", "B", "B", "B", "B", "B", "N", "B", "B", "N", "N", "N", "B", "N", "B", "N", "B", "N", "N", "N", "B", "B", "N", "B", "B", "B", "B", "N", "B", "N", "N", "N", "B", "N", "B", "N", "B", "N", "B", "N", "B", "N", "N", "B", "B", "B", "B", "B", "N", "N", "N", "N", "Y", "Y", "N", "Y", "Y", "C", "C", "Y", "Y", "Y", "Y", "C", "C", "Y", "Y", "Y", "Y", "C", "C", "Y", "Y"], "cartesian_positions_angstrom": [[-6.836, -0.744, -15.74], [-2.343, 1.394, -14.182], [-4.694, -1.975, -12.92], [-3.574, 1.748, -12.27], [-3.846, -4.118, -11.352], [-0.605, -1.085, -11.684], [-2.949, -6.32, -10.66], [-2.049, -2.432, -10.61], [-5.062, -4.048, -9.258], [-6.619, -2.639, -8.452], [-3.613, -2.628, -8.4], [-3.827, 0.891, -8.297], [-1.364, 0.851, -8.345], [-1.208, -2.772, -8.328], [-5.063, 0.168, -8.09], [-2.601, 0.162, -8.073], [-2.626, -6.992, -8.036], [-2.5, -3.418, -8.054], [-6.403, -1.828, -7.137], [-5.099, -0.948, -7.104], [-3.818, -1.84, -7.114], [-5.119, 2.72, -7.032], [-2.564, -4.514, -7.025], [-2.547, -0.903, -7.032], [-1.266, -1.778, -7.038], [-3.811, 1.841, -7.0], [-5.114, -4.573, -6.959], [-3.867, -5.372, -6.971], [-6.389, -2.712, -5.779], [-3.832, -2.719, -5.771], [-5.114, -3.624, -5.777], [-1.272, -2.711, -5.755], [-3.848, 0.887, -5.731], [-3.823, -6.33, -5.724], [-5.111, -0.013, -5.736], [-2.556, 0.006, -5.716], [-2.548, -7.216, -5.715], [-2.56, -3.61, -5.726], [-6.383, -1.813, -4.487], [-5.108, -0.914, -4.48], [-3.834, -1.821, -4.488], [-2.556, -0.909, -4.471], [-2.552, -4.52, -4.467], [-5.11, 2.708, -4.465], [-1.276, -1.809, -4.468], [-5.114, -4.516, -4.458], [-3.833, 1.806, -4.46], [-3.838, -5.413, -4.457], [-3.832, -2.71, -3.194], [-3.832, 0.903, -3.194], [-1.278, -2.71, -3.194], [-3.832, -6.323, -3.194], [-6.387, -2.71, -3.194], [-2.555, 0.0, -3.194], [-5.11, -3.613, -3.194], [0.0, 0.0, -3.194], [-2.555, -3.613, -3.194], [-5.11, 0.0, -3.194], [-2.555, -0.903, -1.916], [-5.11, -4.517, -1.916], [-5.11, 2.71, -1.916], [-2.555, -4.517, -1.916], [-5.11, -0.903, -1.916], [-3.832, -5.42, -1.916], [-3.832, -1.807, -1.916], [-6.387, -1.807, -1.916], [-1.278, -1.807, -1.916], [-3.832, 1.807, -1.916], [-3.832, -6.323, -0.639], [-3.832, -2.71, -0.639], [-6.387, -2.71, -0.639], [-1.278, -2.71, -0.639], [-3.832, 0.903, -0.639], [-2.555, -3.613, -0.639], [-2.555, 0.0, -0.639], [-5.11, 0.0, -0.639], [-2.555, -7.227, -0.639], [-5.11, -3.613, -0.639], [-2.555, -4.517, 0.639], [-2.555, -0.903, 0.639], [-5.11, -0.903, 0.639], [-5.11, 2.71, 0.639], [-5.11, -4.517, 0.639], [-1.278, -1.807, 0.639], [-3.832, -5.42, 0.639], [-3.832, 1.807, 0.639], [-6.387, -1.807, 0.639], [-3.832, -1.807, 0.639], [-1.278, -2.71, 1.916], [-3.832, -6.323, 1.916], [-3.832, 0.903, 1.916], [-6.387, -2.71, 1.916], [-3.832, -2.71, 1.916], [-2.555, -7.227, 1.916], [-2.555, -3.613, 1.916], [-5.11, -3.613, 1.916], [-5.11, 0.0, 1.916], [-2.555, 0.0, 1.916], [-5.11, 2.71, 3.194], [-2.555, -4.517, 3.194], [-5.11, -4.517, 3.194], [-5.11, -0.903, 3.194], [-2.555, -0.903, 3.194], [-6.387, -1.807, 3.194], [-1.278, -1.807, 3.194], [-3.832, -1.807, 3.194], [-3.832, 1.807, 3.194], [-3.832, -5.42, 3.194], [-5.109, -3.606, 4.468], [-2.555, 0.004, 4.466], [-1.278, -2.705, 4.471], [-5.112, 0.001, 4.475], [-2.555, -7.22, 4.464], [-3.835, -6.319, 4.465], [-6.386, -2.705, 4.466], [-3.832, -2.706, 4.476], [-2.555, -3.612, 4.477], [-3.833, 0.905, 4.468], [-3.832, -5.407, 5.734], [-5.112, -4.51, 5.739], [-3.836, 1.811, 5.744], [-5.105, -0.899, 5.754], [-2.559, -4.507, 5.745], [-5.111, 2.718, 5.736], [-6.39, -1.794, 5.747], [-1.276, -1.809, 5.753], [-2.556, -0.904, 5.75], [-3.832, -1.804, 5.768], [-5.105, -3.586, 7.002], [-2.547, -7.215, 7.011], [-2.551, 0.009, 6.992], [-1.29, 0.896, 6.995], [-5.121, 0.0, 7.037], [-3.824, 0.907, 7.016], [-1.278, -2.714, 7.017], [-6.378, -2.704, 7.008], [-2.566, -3.617, 7.08], [-3.843, -2.689, 7.063], [-3.824, -5.398, 8.246], [-5.096, 2.725, 8.272], [-6.414, -1.769, 8.295], [-2.568, -4.583, 8.266], [-3.835, 1.864, 8.297], [-5.103, -4.481, 8.308], [-1.162, -1.888, 8.305], [-5.162, -0.857, 8.349], [-2.553, -0.946, 8.378], [-3.865, -1.788, 8.409], [-2.622, 0.255, 9.281], [-2.574, -7.22, 9.564], [-5.14, -3.372, 9.376], [-5.302, 0.298, 9.52], [-3.863, 0.959, 9.532], [-6.428, -2.754, 9.642], [-3.934, -2.636, 9.74], [-1.329, 0.837, 9.558], [-2.847, -4.635, 10.632], [-1.807, -1.591, 10.736], [-5.831, 0.048, 10.976], [-4.969, -2.093, 11.807], [-3.735, 1.337, 11.849], [-4.233, -4.458, 12.665], [-2.95, -0.855, 12.741], [-0.927, 0.476, 13.544], [-2.18, -3.172, 13.559], [-3.827, -0.558, 15.039], [-5.191, -4.139, 14.956], [-1.756, 0.767, 15.785], [-3.072, -2.832, 15.735], [-1.001, -1.628, 16.391], [-2.385, -4.952, 16.412], [-3.723, -2.524, 18.224], [-2.587, 0.856, 18.149], [-1.572, -1.365, 18.624], [-3.151, -5.117, 19.156], [-1.202, -3.624, 20.057], [-2.911, -7.27, 20.612]]}}], "notes_on_the_results": {"notes": ["in cell 1 one or more of the contact's atoms have at least four N neighbours, as in their nitride, which the mixed layer's thickness can miss; the barrier is that of this reacted interface", "in its cell the two crystals have mixed, so the interface isn't abrupt: the barrier there is that of the mixed layer found, and not of the contact's own crystal and face, and the interface energy includes the heat of that reaction, as far as this thin cell and short search let it go", "the search could add or remove atoms at the chemical potentials given, as if from a reservoir, and the interface energy includes what that gained; had the two crystals been their only source, with pure elements left over, the same cells would give 3.10 J/m², or less if those elements reacted in turn"]}, "run_times": ["structure search with the learned potential PET-MAD (177 atoms): 668 s on 16 vCPUs (Intel Xeon).", "r²SCAN relaxation in our DFT code (177 atoms): 552 s on 16 vCPUs (Intel Xeon).", "r²SCAN single point in our DFT code (177 atoms): 547 s on 16 vCPUs (Intel Xeon)."]}